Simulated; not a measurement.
{"formula": "TiPt3", "space_group": "P6_3/mmc", "property": "optical response and colour of a metal", "method": {"name": "r²SCAN", "program": "dft", "known_error": "In our tests on 21 metals, its reflectance near 633 nm missed the measured one by 4 percentage points in the median, but by 19 to 28 in copper, TiN and AuAl₂, and in an earlier test by 38 in VN."}, "notes": ["The spectrum is that of independent particles, without local fields or spin–orbit coupling. The free electrons' damping isn't calculated, but taken as 0.1 eV. The transitions between bands are smeared by 0.1 eV, and their lifetimes, which would smooth peaks and dips, are left out.", "A reflectance is a flat surface's at normal incidence, and the colour is that of its mirror reflection in daylight. They and ε are means over polarisations. The film is free-standing and has that mean ε, and the sunlight is AM1.5G. The sphere is far smaller than the wavelength, and a value for a range is a mean over photon energy.", "The lowest plasmon is taken as the first energy at which ε₁ rises through zero with an ε₂ under 2, or under 5 if that zero is sharp."], "structure": {"cell": {"a": 5.551, "c": 9.039}, "sites": [["Ti", "2a", 0, 0, 0], ["Ti", "2c", "1/3", "2/3", 0.25], ["Pt", "6g", 0.5, 0, 0], ["Pt", "6h", 0.8332, 0.6664, 0.25]], "relaxed_in": "r²SCAN", "starting_structure": "a calculated one from the Materials Project"}, "values": {"unscreened_plasma_energy_of_free_electrons_eV": 1.66, "least_unscreened_plasma_energy_over_polarisations_eV": 1.52, "polarisation_of_plasmon_and_onset": "along c", "lowest_plasmon_eV": null, "interband_onset_eV": null, "reflectance_percent": {"450 nm": 68, "550 nm": 60, "633 nm": 60, "650 nm": 60}, "permittivity_at_633_nm": {"ε1": 20, "ε2": 40}, "interband_ε2": {"0.5 eV": 44, "0.75 eV": 34, "1 eV": 41, "1.25 eV": 37, "1.5 eV": 31, "2 eV": 40, "3 eV": 30, "5 eV": 7.7}, "colour_CIELAB": {"L*": 82, "a*": 1, "b*": -5, "C*": 5}, "sunlight_absorbed_by_an_opaque_piece_percent": 39, "daylight_through_a_10_nm_film_percent": 9, "width_of_hyperbolic_range_eV": 0.0, "absorption_of_a_small_sphere_in_water_um2_per_um3": {"400 to 700 nm": 6.0, "700 to 1350 nm": 2.4}, "mean_interband_ε2_from_800_to_2500_nm": 37}, "ground_state": {"method": "r²SCAN", "program": "dft", "energy_above_hull_meV_per_atom": 0, "magnetic_order": "none"}, "notes_on_the_results": {"notes": ["The free electrons' plasma energy is 1.66 eV (1.5 across c and 1.9 along c). The plasmon is given for light polarised along c, where the crystal conducts best. That polarisation's ε₁ first rises through zero at 0.18 eV, but with an ε₂ of 76 that is too damped to count as a plasmon. That polarisation has no plasmon up to 24 eV.", "Up to 8 eV, the mean ε₂ of the transitions between bands has local peaks of 45 at 0.5 eV and 48 at 2.5 eV. For light polarised along c, the ε₂ of the transitions between bands is already over 1 at 0.3 eV, the lowest energy that is looked at, so no onset is given.", "The absorption of a small sphere of it in water has no strong, clear peak between 0.5 and 5 eV, but rises to 66 μm² per μm³ by 5 eV. The sphere's plasmon needs ε₁ near −3.5 and a small ε₂."]}, "run_times": {"this_property": ["r²SCAN single point with independent-particle optics (16 atoms, 320 k-points, 154 empty bands): 66 min on 4 vCPUs (AMD EPYC)."]}}